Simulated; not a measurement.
{"formula": "Cu6FeGeS8", "space_group": "F-43m", "property": "electric field gradients and quadrupole couplings", "method": {"name": "r²SCAN", "program": "dft", "known_error": "In our tests on 74 crystals, none a known magnet or with a U, 83 quadrupole couplings lay typically 10% from the measured ones, but small ones can be far off, and in four salts with nearly degenerate d orbitals Fe's Mössbauer splittings were mostly 1.6 to 3 times too large."}, "notes": ["The gradients are for atoms at rest. Vzz is the tensor's principal value of largest size. A coupling is the size of eQVzz/h, for the isotope's tabulated quadrupole moment Q (Stone, IAEA, INDC(NDS)-0833, 2021). A site's number counts its element's sites in the structure's order.", "The gradients are those of the magnetic state, whose order, uneven filling of the orbitals or slight distortion can give a site a gradient or an asymmetry that the structure's symmetry forbids. Where it makes a site's atoms differ, the largest is given. An NQR line leaves out the hyperfine field of that order, which would split it.", "The remaining notes are on the crystal's structure and ground state.", "Without a U, r²SCAN can turn an insulating sulfide or selenide with moments into a metal, as r²SCAN did GaV₄S₈ in our tests, though most such metals had no gap in HSE06 either.", "r²SCAN can give a metal moments that are too large, or that the real one lacks, and can choose the wrong order."], "caution": "Some of these results are doubtful; see the notes after them.", "structure": {"cell": {"a": 10.447}, "sites": [["Cu", "24f", 0.2455, 0, 0], ["Fe", "4c", 0.25, 0.25, 0.25], ["Ge", "4d", 0.75, 0.75, 0.75], ["S", "16e", 0.1268, 0.1268, 0.1268], ["S", "16e", 0.6254, 0.6254, 0.6254]], "relaxed_in": "r²SCAN", "starting_structure": "a calculated one from the Materials Project"}, "values": {"sites": {"Cu": {"Vzz_1e21_V_per_m2": -0.92, "asymmetry": 0.16, "Vzz_axis": "along ⟨110⟩", "isotope": "63Cu", "quadrupole_coupling_size_MHz": 4.91, "highest_NQR_line_MHz": 2.47}, "Fe": {"Vzz_1e21_V_per_m2": 0.0}, "Ge": {"Vzz_1e21_V_per_m2": 0.0}, "S1": {"Vzz_1e21_V_per_m2": 0.93, "asymmetry": 0.0, "isotope": "33S", "quadrupole_coupling_size_MHz": 1.56, "highest_NQR_line_MHz": 0.781}, "S2": {"Vzz_1e21_V_per_m2": 11.8, "asymmetry": 0.0, "isotope": "33S", "quadrupole_coupling_size_MHz": 19.8, "highest_NQR_line_MHz": 9.89}}}, "ground_state": {"method": "r²SCAN", "program": "dft", "energy_above_hull_meV_per_atom": 6, "magnetic_order": "ferromagnetic"}, "notes_on_the_results": {"notes": ["At Cu, a coarser mesh of k-points changes the gradient by 7%.", "By Löwdin's projections, Cu's d orbitals hold 9.66 electrons, and dxy + dx²−y² − (dxz + dyz)/2 − dz² is −0.03, with z along the axis of Vzz. These counts move charge from anions to cations, so they compare only between sites with like neighbours, and to about 0.03 electron. A positive imbalance makes Vzz more positive, but uneven p orbitals, which aren't counted, often outweigh it.", "At S1 and S2, a coarser mesh of k-points may change the gradient by up to a quarter, or by 0.04 × 10²¹ V/m² where it is small."]}, "run_times": {"this_property": ["r²SCAN single point with electric field gradients, 2 runs (16 atoms, spin-polarised): 30 s (7×7×7 k-mesh) and 59 s (9×9×9 k-mesh) on 16 vCPUs (AMD EPYC).", "r²SCAN single point (16 atoms, 9×9×9 k-mesh, spin-polarised): 67 s on 16 vCPUs (AMD EPYC).", "Together these used 42 vCPU-minutes."]}}